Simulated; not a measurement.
{"formula": "BaHfF6", "space_group": "Cmme", "property": "orbital make-up of the electronic states", "method": {"name": "r²SCAN, with Löwdin's projections of the states", "program": "our DFT code", "known_error": "In our tests on 61 crystals, our DFT code and VASP agreed within 0.05 eV on a centre and 1 point on a share nine times in ten, but another choice of orbitals often changes a share by 10 to 60% of itself, and typically moves a centre by 0.1 eV, or by 0.3 for an early metal's d and 0.7 for a metal's p."}, "notes": ["Our DFT code projects the states on free atoms' orbitals, made orthogonal by Löwdin's method, and our own script averages over energy, so counts and shares are approximate.", "A shell's centre is the mean energy of the middle 80% of its filled states, over all its element's atoms, and its marks are the means around their 10% and 90% points. Its count includes its share of the bonds, so a formally empty shell has one too.", "What a shell has below the lowest energy that is counted, as in the 2s bands of N, O and F, is left out, so its count can be short.", "Energies are from the valence-band top, and states are counted down to −12 eV, or −17 for Ba 5p. A shell may have gaps between its marks, so its centre is a mean and needn't be a level. Weight in a distant band can pull a mark far out, and the centre too.", "The shares of the highest filled and the lowest empty state are means over any states that are degenerate with them. Those within 0.3 eV can differ, since a flatter band nearby can outweigh that state.", "The rest of the states lies in shells that aren't named, such as most elements' outer s, or in no orbital, as between the atoms. Most metals' empty p shells aren't projected on, so their neighbours' counts and shares take in part of that weight.", "The empty d shell of Ba is projected on for the shares, and not for the counts.", "The d shell of Ba is wide enough to take in part of the neighbours' states, so its weight in the filled states can be too high.", "These states are calculated without spin–orbit coupling, which would split Ba 5p and Hf 5d.", "The remaining notes are on the crystal's structure and ground state.", "The gap of a halide in r²SCAN is typically 25 to 35% too narrow, by our tests.", "With spin–orbit coupling a gap in r²SCAN is usually too narrow, so it needn't be nearer the real one than the gap without."], "structure": {"cell": {"a": 7.578, "b": 11.487, "c": 5.459}, "sites": [["Ba", "4g", 0, 0.25, 0.4375], ["Hf", "4a", 0.25, 0, 0], ["F", "8m", 0, 0.0656, 0.1571], ["F", "16o", 0.1922, 0.1259, 0.7525]], "relaxed_in": "r²SCAN", "starting_structure": "a calculated one from the Materials Project"}, "values": {"filled_shells": {"Ba 5p": {"electrons_per_atom": 5.9, "centre_eV": -8.23, "lower_mark_eV": -8.6, "upper_mark_eV": -6.6}, "Hf 5d": {"electrons_per_atom": 1.4, "centre_eV": -2.59, "lower_mark_eV": -3.3, "upper_mark_eV": -1.3}, "F 2p": {"electrons_per_atom": 5.6, "centre_eV": -1.37, "lower_mark_eV": -3.1, "upper_mark_eV": -0.3}}, "shares_within_0.3_eV_of_the_valence_band_top_percent": {"F 2p": 98, "the rest": 2}, "shares_within_0.3_eV_of_the_conduction_band_bottom_percent": {"Hf 5d": 72, "Ba 5d": 12, "F 2p": 11, "the rest": 5}, "shares_of_the_highest_filled_state_percent": {"F 2p": 99, "the rest": 1}, "shares_of_the_lowest_empty_state_percent": {"Hf 5d": 81, "F 2p": 14, "the rest": 5}}, "ground_state": {"method": "r²SCAN", "program": "our DFT code", "energy_above_hull_meV_per_atom": 9, "magnetic_order": "none"}, "notes_on_the_results": {"notes": ["The highest energy at which Ba 5p holds most of the states is −7.95 eV, and the next band begins 4.40 eV above that.", "The remaining notes are on the crystal's structure and ground state.", "The crystal lies 9 meV per atom above another structure of this formula, one built by analogy with a form of BaZrF₆, in space group P2_1/c."]}, "run_times": {"this_property": ["Our DFT code, r²SCAN single point with density of states, 2 runs (16 atoms, 80 k-points, 810-point k-mesh for the density of states): 16 to 17 s each on 16 vCPUs (AMD EPYC).", "Of these, the runs added for the analysis of the shells (methods run: r²SCAN) used 4.3 vCPU-minutes.", "Of these, the runs added for the analysis of the band edges (methods run: r²SCAN) used 4.5 vCPU-minutes.", "A calculation may also rest on runs that weren't added for it."]}}